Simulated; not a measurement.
{"film": "organosilicate glass (SiCOH) with CH₂ as a quarter of its bridges", "gas": "H₂", "method": "Plane-wave PAW DFT in VASP 6.6.1, at Γ, in fixed periodic cells with one neutral molecule or atom of the gas. The learned potential PET-MAD-S 1.6, with D3, proposed the sites and paths, and chose the optimiser's steps. Any structure here was then relaxed on r²SCAN+rVV10's own forces, with a cutoff of 400 eV and VASP's standard PAW datasets for most non-metals. Those settings also gave the vibrations, and leave multiple bonds such as N₂'s about 1% too long. Energies are single points at those structures, with more accurate datasets and a cutoff of 600 eV, in r²SCAN+rVV10, rev-vdW-DF2, PBE0-D3(BJ) and r²SCAN. The last lacks long-range dispersion, and any of them may prefer another site or path than the first's. Spin is assumed to be absent. Energies have no zero-point or thermal term, unless they say so.", "cells": "The film is modelled by 5 periodic cells, with no surface, which were chosen from 12 for a low energy and a wide gap. Each was built from chosen groups, with no dangling bond, by Wooten, Winer and Weaire's bond switching on our own rough springs, at a chosen 1.75 g/cm³, so its chemistry is assumed, and a deposited film has more defects. The learned potential PET-MAD-S 1.6 then relaxed each, with or without a brief anneal, and kept whichever of 50 or more local disturbances lowered it, and r²SCAN+rVV10 relaxed it to zero stress. This case tried 5 of them, with their atoms relaxed again in VASP.", "check_against_measurements": "This case has no verdict of its own. r²SCAN+rVV10's medians, with zero-point energy, were compared with measurements by marks that were set beforehand. For He, Ne, H₂, O₂, Ar and N₂ in plain, melt-quenched amorphous SiO₂ they're 0.07 eV from silica glass's heats of solution on average, and five bind too strongly. That passes the mark of 0.1 eV, but is 64% of their mean size, so it shows little more than that they're small. SiO₂ of ordinary density that was built by bond switching does the same.", "known_errors": "These are in r²SCAN+rVV10, with percentages of the values' mean size. A case's cells scatter by 0.12 eV (33%) on average, as a standard deviation, so a median of five is itself rough. In cells of 22 films, nearly all of light elements, eight k-points, relaxing at the final settings, or single points in a second code (our DFT code) each moved the value by at most 0.006 eV (under 2%) on average, as did eight copies of the cell with one molecule, in the learned potential. A harder search from another seed found a site more than 0.05 eV lower in 1 of 30 cells, by 0.38 eV (57% of that one).", "film_alone": {"atoms_in_a_cell": {"Si": 32, "C": 16, "O": 48, "H": 32}, "density_g_per_cm3": 1.84, "median_gap_at_Γ_eV": {"r²SCAN+rVV10": 5.43, "rev-vdW-DF2": 4.61, "PBE0-D3(BJ)": 7.08, "r²SCAN": 5.59}}, "definitions": "A cell's energy of solution is that of moving one molecule or atom from the vacuum to the lowest site found in that cell, and is negative where it binds. The gas has to stay whole, with no new covalent bond, though it may bind to a metal's ion, and H₂O, NH₃, HF and H₂ to any cation. The potential relaxed it from dozens of starts in each cell, and r²SCAN+rVV10 from the lowest few of those. A real film also has rare sites that cells so small lack, which could hold the first of a gas more tightly. The gas's vibrations are harmonic, with the film held. One whose force constant is negative or under 0.05 eV/Å² is listed as soft, and is raised to that wherever it's used. The film's strain energy is that of its atoms as they stand, with the gas taken away, minus the relaxed film's. Two of the film's atoms count as bonded up to 0.33 Å beyond their covalent radii's sum, but not a metal to a metal, Si or Ge, nor two cations that only share an edge. A bond is listed as broken or made only if their distance also changes by more than 0.5 Å.", "cells_with_a_value": 5, "free_gas_in_r²SCAN+rVV10": {"bonds_Å": [0.742], "wavenumbers_per_cm": [4400]}, "median_energy_of_solution_eV": {"r²SCAN+rVV10": -0.12, "rev-vdW-DF2": -0.13, "PBE0-D3(BJ)": -0.14, "r²SCAN": -0.04}, "methods_with_dispersion_agree": {"on_the_sign": true, "spread_eV": 0.02, "as_a_percent_of_r²SCAN+rVV10's": 17}, "r²SCAN+rVV10's_median_with_the_gas's_zero-point_energy_eV": -0.06, "by_cell": {"cell 1": {"energy_above_the_free_gas_eV": {"r²SCAN+rVV10": -0.13, "rev-vdW-DF2": -0.15, "PBE0-D3(BJ)": -0.16, "r²SCAN": -0.06}, "r²SCAN+rVV10": {"zero-point_energy_above_the_free_gas's_eV": 0.05, "gas's_wavenumbers_per_cm": ["soft", "soft", 140, 180, 270, 4330], "gas's_bonds_Å": [0.748], "nearest_contacts_Å": "H···H 2.79, H···H 2.90, H···H 2.94, H···O 2.99, H···H 2.99, H···O 3.04", "gas's_Bader_charge": 0.0, "from_its_centre_to_the_untouched_film's_nearest_atom_Å": 2.91, "film's_largest_move_Å": "H 0.04", "film's_strain_energy_eV": 0.0, "film's_bonds_changed": "none", "gas's_atoms_from_its_centre_Å": "H -0.01 0.37 -0.02; H 0.01 -0.37 0.02", "film's_atoms_within_4_Å_of_that_centre": "H -2.42 1.16 1.16; H -0.54 -0.70 2.84; H 2.75 -0.64 1.19; H 2.29 0.74 -1.99; H -0.22 2.21 2.26; O 2.29 2.17 1.04; O -1.49 -2.80 -1.05; O -0.11 -3.13 1.17; H -0.88 -0.67 -3.31; H -3.05 -1.43 0.96; H 3.56 0.42 -0.81; C 3.17 1.19 -1.50; H 1.43 -3.15 -1.32; Si -1.58 -3.33 0.49; O 1.33 3.31 -1.14; Si 2.63 2.64 -0.48; C -0.77 -1.62 3.40; C 3.30 -0.32 2.08; C -3.19 1.94 1.27; Si -0.76 -3.00 -2.49"}}, "cell 2": {"energy_above_the_free_gas_eV": {"r²SCAN+rVV10": -0.12, "rev-vdW-DF2": -0.14, "PBE0-D3(BJ)": -0.15, "r²SCAN": -0.04}, "r²SCAN+rVV10": {"zero-point_energy_above_the_free_gas's_eV": 0.05, "gas's_wavenumbers_per_cm": ["soft", "soft", 140, 180, 230, 4350], "gas's_bonds_Å": [0.746], "nearest_contacts_Å": "H···H 2.72, H···O 2.86, H···H 2.86, H···H 2.93, H···O 3.00, H···O 3.04", "gas's_Bader_charge": 0.0, "from_its_centre_to_the_untouched_film's_nearest_atom_Å": 2.77, "film's_largest_move_Å": "H 0.03", "film's_strain_energy_eV": 0.0, "film's_bonds_changed": "none", "gas's_atoms_from_its_centre_Å": "H 0.37 -0.01 -0.07; H -0.37 0.01 0.07", "film's_atoms_within_4_Å_of_that_centre": "H 0.66 -2.71 0.07; H 1.19 1.71 2.15; H -1.80 -2.28 1.00; O 1.87 1.79 -1.70; O -2.34 2.26 -0.05; H -1.43 -1.54 2.56; H 1.79 -0.64 -2.73; O -3.11 0.01 -1.22; O 3.13 -1.82 0.29; H -3.18 -0.01 1.78; C -1.65 -2.50 2.07; O 3.63 0.76 0.12; C 0.97 -3.54 0.72; H -0.56 3.56 -1.30; Si -3.25 1.62 -1.24; O -1.94 -1.60 -2.95; Si 3.24 2.05 -0.81; Si 1.03 2.52 -2.90"}}, "cell 3": {"energy_above_the_free_gas_eV": {"r²SCAN+rVV10": -0.1, "rev-vdW-DF2": -0.11, "PBE0-D3(BJ)": -0.12, "r²SCAN": -0.03}, "r²SCAN+rVV10": {"zero-point_energy_above_the_free_gas's_eV": 0.05, "gas's_wavenumbers_per_cm": ["soft", 120, 130, 220, 240, 4360], "gas's_bonds_Å": [0.746], "nearest_contacts_Å": "H···H 2.79, H···H 2.83, H···H 2.84, H···O 2.85, H···O 2.85, H···H 2.90", "gas's_Bader_charge": 0.0, "from_its_centre_to_the_untouched_film's_nearest_atom_Å": 2.84, "film's_largest_move_Å": "O 0.06", "film's_strain_energy_eV": 0.0, "film's_bonds_changed": "none", "gas's_atoms_from_its_centre_Å": "H 0.11 0.24 -0.26; H -0.11 -0.24 0.26", "film's_atoms_within_4_Å_of_that_centre": "H 1.37 -2.18 -1.17; H -1.01 -2.32 -1.54; H -2.65 0.04 1.38; H -1.57 1.00 2.36; O 2.85 0.58 -0.97; H -2.42 -1.79 -0.66; H 1.98 1.97 1.45; O -0.40 -1.58 2.76; O 1.96 -1.91 1.70; C -2.46 0.35 2.42; C 2.46 -2.29 -1.05; C -2.05 -2.58 -1.32; Si 1.18 -1.54 3.06; Si 3.24 -0.79 -1.74; O 1.58 -0.01 3.46; C 3.07 2.13 1.34; Si -1.88 -1.17 3.30"}}, "cell 4": {"energy_above_the_free_gas_eV": {"r²SCAN+rVV10": -0.11, "rev-vdW-DF2": -0.13, "PBE0-D3(BJ)": -0.14, "r²SCAN": -0.04}, "r²SCAN+rVV10": {"zero-point_energy_above_the_free_gas's_eV": 0.05, "gas's_wavenumbers_per_cm": ["soft", 130, 180, 220, 270, 4340], "gas's_bonds_Å": [0.747], "nearest_contacts_Å": "H···H 2.65, H···H 2.77, H···O 2.82, H···O 2.83, H···H 2.88, H···O 3.15", "gas's_Bader_charge": -0.01, "from_its_centre_to_the_untouched_film's_nearest_atom_Å": 2.73, "film's_largest_move_Å": "H 0.09", "film's_strain_energy_eV": 0.0, "film's_bonds_changed": "none", "gas's_atoms_from_its_centre_Å": "H 0.26 -0.27 0.02; H -0.26 0.27 -0.02", "film's_atoms_within_4_Å_of_that_centre": "H 1.46 -0.05 -2.34; H -2.23 -0.42 -1.84; H -2.51 -0.01 1.77; H 2.27 2.17 -0.41; O 2.49 -2.00 0.01; O -2.54 1.91 -0.30; O -1.06 1.98 -2.53; H 2.01 2.41 1.32; O 0.48 -3.14 -1.28; H 1.91 1.64 -2.44; Si -1.67 2.85 -1.30; O -0.44 3.50 -0.49; C 2.07 0.67 -2.92; C 2.26 2.93 0.38; Si 1.74 -3.41 -0.28; H 3.69 0.46 1.01; C -2.61 -0.33 -2.86"}}, "cell 5": {"energy_above_the_free_gas_eV": {"r²SCAN+rVV10": -0.12, "rev-vdW-DF2": -0.12, "PBE0-D3(BJ)": -0.14, "r²SCAN": -0.03}, "r²SCAN+rVV10": {"zero-point_energy_above_the_free_gas's_eV": 0.06, "gas's_wavenumbers_per_cm": ["soft", 140, 170, 240, 290, 4350], "gas's_bonds_Å": [0.746], "nearest_contacts_Å": "H···H 2.56, H···O 2.71, H···H 2.89, H···O 2.96, H···O 3.03, H···O 3.17", "gas's_Bader_charge": 0.0, "from_its_centre_to_the_untouched_film's_nearest_atom_Å": 2.55, "film's_largest_move_Å": "H 0.06", "film's_strain_energy_eV": 0.0, "film's_bonds_changed": "none", "gas's_atoms_from_its_centre_Å": "H 0.20 -0.19 0.25; H -0.20 0.19 -0.25", "film's_atoms_within_4_Å_of_that_centre": "H -0.37 -2.42 -0.88; H 1.09 1.64 2.31; O -1.91 0.30 2.36; O 1.86 1.23 -2.10; O 1.77 -0.86 2.36; O 2.29 2.19 0.30; O 3.34 -0.11 -0.40; H -0.91 3.17 0.76; Si 2.96 1.37 -0.94; Si -1.26 1.75 2.78; C 0.14 -3.25 -1.38; H -0.77 -2.79 2.04; C 0.50 1.45 3.21; O 1.88 -2.93 0.77; O 1.30 -1.14 -3.13; Si 1.31 0.46 -3.40; O -0.22 0.95 -3.60; C -1.65 3.09 1.56; Si 1.09 -0.22 3.71; Si 2.62 -2.18 1.98; H -2.60 2.80 1.09"}}}, "run_times": ["r²SCAN+rVV10 relaxation and vibrations of the free gas, in VASP (2 atoms): 198 s on 16 vCPUs (AMD EPYC).", "single points in r²SCAN+rVV10, then rev-vdW-DF2, then r²SCAN, then PBE0-D3(BJ), in VASP, 16 runs (2 to 130 atoms): 162 to 2,617 s each on 16 vCPUs (AMD EPYC, Intel Xeon).", "r²SCAN+rVV10 relaxation of the film alone, in VASP, 7 runs (128 atoms): 177 to 544 s each on 16 vCPUs (AMD EPYC, Intel Xeon).", "the search for sites and paths with the learned potential PET-MAD-S 1.6, 5 runs (130 atoms): 3,836 to 6,423 s each on 16 vCPUs (AMD EPYC).", "r²SCAN+rVV10 relaxation of the gas at a site, in VASP, 20 runs (130 atoms): 180 to 631 s each on 16 vCPUs (AMD EPYC, Intel Xeon).", "r²SCAN+rVV10 search for the saddle at a top, in VASP, 18 runs (130 atoms): 309 to 972 s each on 16 vCPUs (AMD EPYC, Intel Xeon).", "r²SCAN+rVV10 relaxations from both sides of the highest top, in VASP, 5 runs (130 atoms): 753 to 1,721 s each on 16 vCPUs (AMD EPYC, Intel Xeon).", "single points in r²SCAN+rVV10, in VASP, 10 runs (128 atoms): 247 to 447 s each on 16 vCPUs (AMD EPYC, Intel Xeon).", "r²SCAN+rVV10 vibrations of the gas in the held film, in VASP, 10 runs (130 atoms): 464 to 791 s each on 16 vCPUs (AMD EPYC, Intel Xeon)."]}